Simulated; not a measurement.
{"formula": "TiPd8Al2", "space_group": "C2/m", "property": "Bader charges", "method": {"name": "r²SCAN, with Bader's analysis of the density", "program": "our DFT code", "known_error": "In our tests on over 100 crystals, our DFT code's and VASP's mean charges of an element differed by 0.01 e in the median, and by about 0.3 e at most, in perchlorates, where our DFT code's match a calculation with all the electrons."}, "notes": ["Sites are numbered by element in the order of the structure's list, and are given only where an element's atoms differ by 0.05 e or more.", "A Bader charge is not an oxidation state: in a salt it's usually smaller, and in an alloy it also counts how the atoms share the space.", "Our own script averages the atoms' charges, and gives any maximum of the density on a bond between two like atoms of a non-metal or metalloid to those atoms.", "Electrons between the atoms, as in an electride, count as an atom's unless the density has a maximum there."], "values": {"mean_charges_e": {"Ti": 1.58, "Pd": -0.68, "Al": 1.92}, "charges_of_unlike_sites_e": {"Pd1": -0.82, "Pd2": -0.62, "Pd3": -0.78, "Pd4": -0.49}, "mean_basin_volumes_Å3": {"Ti": 9.7, "Pd": 17.4, "Al": 6.1}}, "structure": {"cell": {"a": 13.556, "b": 4.063, "c": 6.259, "beta": 110.58}, "sites": [["Ti", "2a", 0, 0, 0], ["Pd", "4i", 0.1071, 0, 0.4614], ["Pd", "4i", 0.1768, 0, 0.9304], ["Pd", "4i", 0.3486, 0, 0.791], ["Pd", "4i", 0.4606, 0, 0.269], ["Al", "4i", 0.2841, 0, 0.346]], "relaxed_in": "r²SCAN", "starting_structure": "a calculated one from the Alexandria database"}, "ground_state": {"method": "r²SCAN", "program": "our DFT code", "energy_above_hull_meV_per_atom": 62, "magnetic_order": "none"}, "run_times": {"this_property": ["Our DFT code, r²SCAN single point with Bader charges (11 atoms, 560 k-points): 20 s on 16 vCPUs (Intel Xeon)."]}}